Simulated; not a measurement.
{"formula": "Ag7AsS6", "space_group": "P2_13", "property": "the gap in a hybrid that is tuned to an exact condition in this crystal", "method": {"name": "an optimally tuned hybrid, starting from the crystal as relaxed in r²SCAN", "program": "Our DFT code; Quantum ESPRESSO 7.5 and the patched development version 8.0dev_s227 for the tuning; Wannier90 4.0.3", "run_in": "an optimally tuned hybrid with spin–orbit coupling", "in_general": "It is a PBE-based variant of Wing et al.'s hybrid (arXiv:2012.03278). Exact exchange has a share 1/ε∞ at long range. At short range it is tuned until removing an electron from a valence Wannier function costs its level's depth. Elements beyond Ni bring spin–orbit coupling. On 16 simple solids' measured cells, ours missed measured gaps by 0.13 eV on average, 0.4 at worst, allowing for omitted zero-point motion. Quantum ESPRESSO gives the energies, Wannier90 the function, pydefect the images' term and our DFT code the bands. Our own scripts find the share and the function's level and spread, and take spin–orbit coupling and off-mesh edges from a simpler hybrid.", "caveats": ["With r²SCAN's permittivity in place of a hybrid's, this version's gaps lay 0.1 eV under the published method's on average in 16 solids, and 0.3 eV under at most."]}, "notes": ["The crystal as relaxed in r²SCAN was calculated, with no atom moved, in a hybrid based on PBE whose share of exact exchange changes smoothly with the distance between electrons, from one value to another, and is half-way at 1.3 Å. That distance, set by a range parameter of 0.2 per bohr, is held fixed. Quantum ESPRESSO and Wannier90 tuned the share, and our DFT code gave the bands."], "caution": "Some of these results are doubtful; see the notes after them.", "values": {"band_gap_by_the_optimally_tuned_hybrid_in_eV": 1.59, "excess_of_the_least_direct_gap_over_the_band_gap_by_the_optimally_tuned_hybrid_in_eV": 0, "tuned_share_of_exact_exchange_at_short_range_in_%": 23.1, "spread_of_the_Wannier_function_that_it's_tuned_on_in_Å²": 2.44}, "structure": {"cell": {"a": 10.51}, "sites": [["Ag", "4a", 0.349, 0.349, 0.349], ["Ag", "12b", 0.0126, 0.2792, 0.0097], ["Ag", "12b", 0.0742, 0.8998, 0.7353], ["As", "4a", 0.7482, 0.7482, 0.7482], ["S", "4a", 0.217, 0.217, 0.217], ["S", "4a", 0.4819, 0.4819, 0.4819], ["S", "4a", 0.8691, 0.8691, 0.8691], ["S", "12b", 0.1294, 0.1219, 0.8631]], "relaxed_in": "r²SCAN", "starting_structure": "a measured one from the Crystallography Open Database"}, "notes_on_the_results": {"notes": ["At long range the share is 12.9%, the inverse of the electronic permittivity, which by perturbation theory in r²SCAN is 7.74.", "The share at short range was tuned on a Wannier function of the topmost isolated valence bands (52 per formula unit). Of the functions nearest to S, which make up 64% of the levels near the valence top, it had the highest mean level in a first trial. Its centre is at S, and its spread is 2.44 Å². The functions nearest to Ag make up 33%, and tuning on one of them could move the gap by a few tenths of an eV or more.", "In exact theory, taking an electron out of the highest filled level costs just that level's depth. A solid's bands are too spread out to show whether a hybrid obeys this, so it is asked of the function. In a cell of 56 atoms, with 0.25 eV added for the hole's periodic images, taking the electron out cost 0.04 eV more than the depth at a share of 21%, and 0.03 eV less than the depth at a share of 25%. A straight line through those gives the tuned share, 23.1%. An error of a tenth in the images' term would move that by 1.4 points.", "Band gap in the tuned hybrid, with spin–orbit coupling: 1.59 eV, direct, at Γ. Without the coupling the band gap is 1.64 eV."]}, "run_times": {"this_calculation": ["Our DFT code, r²SCAN DFPT permittivity and Born charges with their ground state (56 atoms, 3×3×3 k-mesh, further k-points of its own for the field's response): 6.4 min on 16 vCPUs (AMD EPYC).", "pydefect, image-charge correction: 2 s on 4 vCPUs (AMD EPYC).", "Our DFT code, PBE-based global hybrid single point (56 atoms, 4 k-points): 63 s on 32 vCPUs (AMD EPYC).", "Our DFT code, PBE-based global hybrid single point with band energies (56 atoms, 4 k-points, bands at 3 k-points): 2.9 min on 32 vCPUs (AMD EPYC).", "Our DFT code, range-separated hybrid single point (56 atoms, 4 k-points): 8.8 min on 32 vCPUs (Intel Xeon).", "Our DFT code, r²SCAN+SOC single point with band energies (56 atoms, 3×3×3 k-mesh, with a search for the band edges over many further k-points): 2.4 min on 16 vCPUs (AMD EPYC).", "Our DFT code, PBE-based global hybrid+SOC single point (56 atoms, 4 k-points): 2.7 h on 32 vCPUs (Intel Xeon)."]}}